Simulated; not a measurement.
{"formula": "HgZn2Se3", "space_group": "Cc", "property": "point defect", "of": {"defect": "Al on Zn's site", "site": ["Zn", "4a", 0.0025, 0.417, 0.0037]}, "method": {"name": "HSE06 supercell at one k-point, with the atoms held where r²SCAN+rVV10 left them after a search in PBEsol, and corrected for its size", "program": "VASP 6.6.1, with our DFT code for the band gap and the permittivities, and pydefect 0.10.1 for the correction", "known_error": "Twenty donors' levels were 0.13 eV from measured ones on average, but the eight deeper than 0.1 eV were 0.3 off and the worst 1.2."}, "notes": ["Charges from +1 to −1 were calculated, in a supercell of 48 atoms whose images lie 10.8 Å apart. There, at one mean-value k-point, away from Γ, VASP relaxed twelve defect structures with PBEsol, and then, with r²SCAN+rVV10, the best at each charge that the defect held. A relaxation stops, often at its first step in the second functional, once it is predicted to gain under 4 meV more in the first or 8 meV in the second, and that gain is counted. One that runs out of steps may have up to 50 meV left. The size correction (after Kumagai and Oba) uses a static permittivity of 12.6 to 13.4 by axis. Of two sites it is on the one that is lowest at a charge of +1, by 0.02 eV in PBEsol. Its other charges were started only there, and on another site its levels may differ.", "Only the nearest neighbours are listed, so longer bonds may be left out.", "A shallow level's depth isn't the hybrid's own, since the model takes its mass and permittivity from the study in r²SCAN.", "The remaining notes are on the crystal's structure and ground state.", "Without spin–orbit coupling, a narrow gap in r²SCAN+rVV10 of a compound of Sb, Te, Hg or Tl can be too wide as well as too narrow.", "With spin–orbit coupling a gap in r²SCAN+rVV10 is usually too narrow, so it needn't be nearer the real one than the gap without."], "caution": "Some of these results are doubtful; see the notes after them.", "values": {"host_band_gap_eV": 1.44, "stable_charges": [1, 0], "transition_levels": [{"charges": "+1/0", "above_valence_band_eV": 1.44, "below_conduction_band_eV": 0.0, "kind": "shallow donor"}]}, "structure": {"cell": {"a": 7.094, "b": 12.335, "c": 7.073, "beta": 109.09}, "sites": [["Hg", "4a", 0, 0.0873, 0], ["Zn", "4a", 0.0025, 0.417, 0.0037], ["Zn", "4a", 0.0034, 0.2545, 0.5056], ["Se", "4a", 0.1055, 0.4184, 0.3698], ["Se", "4a", 0.1379, 0.2629, 0.8726], ["Se", "4a", 0.1405, 0.0947, 0.3961]], "relaxed_in": "r²SCAN+rVV10", "starting_structure": "a calculated one from the Alexandria database"}, "ground_state": {"method": "r²SCAN+rVV10", "program": "our DFT code", "energy_above_hull_meV_per_atom": 15, "magnetic_order": "none"}, "notes_on_the_results": {"notes": ["VASP then ran HSE06 on two of the defect's structures and on the perfect cell, with the atoms held. Those are the states that were stable in r²SCAN or might become so, and the hybrid hasn't tested any other charge. The valence-band top is the perfect cell's highest level, moved by r²SCAN's step from its k-point to the true top, and the gap of 1.4 eV is HSE06's by our DFT code. These values leave out spin–orbit coupling, which narrows the ground state's gap by 0.11 eV.", "As the Fermi level rises through the gap, the defect's charge goes from +1 to 0. (+1/0) is shallow: no deeper state of its electron was found, and a hydrogen-like model with a calculated band mass of 0.099 free-electron masses binds it by under 0.01 eV. No negative state was found to be stable in the gap.", "Counting from the valence-band top, the study from r²SCAN+rVV10's energies, in the same gap, has (+1/0) shallow, under 0.01 eV from the conduction-band bottom by a hydrogen-like model.", "At a charge of +1, it has 4 Se at 2.39 to 2.41 Å, where Zn had 4 Se at 2.44 Å.", "In HSE06 some of the charge is in a band at a charge of 0, so that state is left out.", "At a charge of −1 the extra electrons spread widely from each of the search's usual starting structures that settled in PBEsol, whose conduction band lies too low. So four distorted starting structures were relaxed again at a k-point where that band lies 0.49 eV higher. The lowest structure that kept those electrons localised was relaxed in r²SCAN+rVV10 at the usual k-point, and kept them there too.", "These further numbers aren't settled. A state at a charge of 0 isn't counted, since some of the charge is in a band. If it is counted, then by HSE06's own states, at +1 and 0, (+1/0) lies 0.82 eV inside the conduction band. The energy of so spread an electron depends on the cell. At its one k-point, the perfect crystal's lowest empty level lies 1.10 eV above the conduction-band bottom, and the electron gains up to 0.11 eV by exchange with itself."]}, "run_times": {"this_property": ["Our DFT code, r²SCAN single point, 2 runs (12 atoms): 14 s (36 k-points) and 34 s (135 k-points) on 4 vCPUs (AMD EPYC).", "Our DFT code, r²SCAN single point with band energies (12 atoms, 100 k-points, bands at 150 k-points): 22 s on 16 vCPUs (AMD EPYC).", "Our DFT code, r²SCAN single point with band energies, 2 runs (12 atoms): 22 s (4×4×4 k-mesh, bands at 4 k-points) and 26 s (100 k-points, bands at 5 k-points) on 4 vCPUs (AMD EPYC).", "Our DFT code, HSE06 single point (12 atoms, 4×4×4 k-mesh): 2.6 min on 16 vCPUs (AMD EPYC).", "Our DFT code, r²SCAN DFPT Γ-point phonons, permittivity and Born charges with their ground state (12 atoms, 100 k-points, further k-points of its own for the field's response): 3.1 min on 16 vCPUs (AMD EPYC).", "pydefect, finite-size charge corrections, 13 runs: 2 to 3 s each on 4 vCPUs, summing to 27 s.", "Its runs, timed or not, include those on the perfect crystal, and the semilocal search for the defect's structures."]}}